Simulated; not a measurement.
{"formula": "TaB2", "space_group": "P6/mmm", "property": "relaxed structure and ground state", "method": {"name": "PBE0", "program": "dft", "in_general": "The crystal is relaxed with density functional theory in a plane-wave PAW code, using PBE0, a hybrid functional with a quarter of exact exchange, with spin. DFT starts from a learned potential's guess (PET-MAD or PET-OMat) where that lies near the starting structure, and from the starting structure too where the guess goes far. A few collinear magnetic orders are tried wherever a moment survives, and the relaxation keeps the starting symmetry unless such an order lowers it. All this is at 0 K, for perfectly ordered crystals, without zero-point energy, spin–orbit coupling, a Hubbard U or long-range dispersion forces. Here r²SCAN relaxes each crystal first and searches its magnetic orders. PBE0 then relaxes it again on a coarser k-mesh, and its energy is corrected to the usual mesh by the change that r²SCAN shows between the two. In HSE06, where we tested it, that leaves an error of about 2 meV per atom in an insulator, and up to 20 in a metal. Where both functionals give a crystal no moments and a gap of over 0.15 eV, and r²SCAN shows that the coarser mesh displaces its structure, that is corrected in the same way."}, "notes": ["PBE0 began from r²SCAN's result, and ran on a coarser k-mesh. Its energy is corrected to the usual mesh by the change that r²SCAN shows between the two, which in a metal leaves it uncertain by 5 to 20 meV per atom."], "values": {"volume_Å3_per_atom": 9.06, "density_g_per_cm3": 12.38, "formation_energy_eV_per_atom": -0.721, "band_gap_eV": 0.0, "magnetic_order": "none"}, "structure": {"cell": {"a": 3.093, "c": 3.28}, "sites": [["Ta", "1a", 0, 0, 0], ["B", "2d", "1/3", "2/3", 0.5]], "relaxed_in": "PBE0", "starting_structure": "a measured one from the Crystallography Open Database", "before_relaxation": {"space_group": "P6/mmm", "cell": {"a": 3.098, "c": 3.24}, "sites": [["Ta", "1a", 0, 0, 0], ["B", "2d", "1/3", "2/3", 0.5]]}}, "measured": ["Measured at an unlisted temperature: a = 3.098 Å and c = 3.240 Å (Rieger et al., Monatshefte für Chemie - Chemical Monthly, 1965; COD 1510838). The relaxed volume is 0.9% larger."], "notes_on_the_results": {"notes": ["Relaxed TaB₂: space group P6/mmm, 3 atoms in the primitive cell, 9.06 Å³ per atom, 12.38 g/cm³", "Neighbours: Ta has 12 B at 2.42 Å and 8 Ta (6 at 3.09 and 2 at 3.28 Å). B has 3 B at 1.79 Å and 6 Ta at 2.42 Å.", "Formation energy: −0.721 eV per atom, from bcc Ta (space group Im-3m) and α-rhombohedral B (space group R-3m).", "Magnetism: no moments. No lower state with moments came from a search in r²SCAN, or from a start with high spins in PBE0.", "r²SCAN had relaxed the crystal to 9.11 Å³ per atom.", "Band gap (PBE0): none, so it is a metal."]}, "run_times": {"this_calculation": ["r²SCAN single point, 6 runs (3 atoms): from 1 s (1,584 k-points, light settings) to 6 s (448 k-points, spin-polarised) on 4 vCPUs, summing to 17 s.", "r²SCAN relaxation, 2 runs (3 atoms): 10 s (1,584 k-points, 4 steps) and 12 s (8,820 k-points, 5 steps) on 4 vCPUs (AMD EPYC).", "PBE0 single point, 3 runs (3 atoms, 10×10×10 k-mesh): from 14 s to 2.4 min (spin-polarised) on 16 vCPUs, summing to 3.1 min.", "PBE0 relaxation (3 atoms, 10×10×10 k-mesh, 6 steps): 48 s on 16 vCPUs (Intel Xeon).", "Together these used 66 vCPU-minutes."]}}